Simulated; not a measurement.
{"formula": "Sc4AuSiC2", "space_group": "P-6m2", "property": "plasma frequency and Fermi velocity", "method": {"name": "r²SCAN", "program": "The DFT code and BoltzTraP2 26.3.1", "known_error": "In our tests on 28 metals, its plasma frequencies missed the measured ones by 13% in the median and were mostly too high, most of all in the magnets Fe and FeSn, at 1.7 and 2.6 times the measured."}, "notes": ["BoltzTraP2 interpolated the bands from 300 irreducible k-points. The sums over the Fermi surface are at 300 K, without spin–orbit coupling. The plasma frequency is Drude's, unscreened. All electrons are taken to have one mean free path λ, which isn't calculated. Correlations that make electrons heavier are left out."], "caution": "The crystal's structure or ground state is in some doubt; see the notes after the results.", "structure": {"cell": {"a": 3.367, "c": 13.463}, "sites": [["Sc", "2g", 0, 0, 0.3426], ["Sc", "2h", "1/3", "2/3", 0.1616], ["Au", "1a", 0, 0, 0], ["Si", "1d", "1/3", "2/3", 0.5], ["C", "2i", "2/3", "1/3", 0.246]], "relaxed_in": "r²SCAN", "starting_structure": "a calculated one from the Open Quantum Materials Database"}, "values": {"plasma_frequency_eV": 3.34, "rms_fermi_velocity_1e5_m_per_s": 3.99, "resistivity_times_mean_free_path_1e-16_ohm_m2": 22.2, "lowest_plasma_frequency_eV": 1.09, "highest_plasma_frequency_eV": 4.02, "resistivity_times_mean_free_path_along_best_axis_1e-16_ohm_m2": 15.9, "resistivity_times_mean_free_path_along_worst_axis_1e-16_ohm_m2": 102}, "ground_state": {"method": "r²SCAN", "program": "dft", "energy_above_hull_meV_per_atom": 72, "magnetic_order": "none", "kind_of_order_is_decided_in_this_method": false}, "notes_on_the_results": {"notes": ["The plasma frequency is 4.02 eV in the ab plane and 1.09 along c, with a root mean square of 3.34. On their own k-mesh, these sums have 0.44 states per eV and atom at the Fermi level.", "The resistivity times λ is 15.9 × 10⁻¹⁶ Ω m² in the ab plane and 102 along c, with a harmonic mean of 22.2.", "The remaining notes are on the crystal's structure and ground state.", "The magnetic order is undecided, since the lowest states are too close to rank with confidence."]}, "run_times": {"this_property": ["r²SCAN single point with band energies, 2 runs (8 atoms, 432 k-points): 19 s (bands at 72 k-points) and 23 s (bands at 126 k-points) on 4 vCPUs.", "r²SCAN single point with band energies, 3 runs (8 atoms, 432 k-points): from 14 s (bands at 300 k-points) to 20 s (bands at 320 k-points) on 16 vCPUs (AMD EPYC), summing to 50 s.", "BoltzTraP2, band interpolation and Boltzmann transport, 3 runs (8 atoms): from 6 s (4 bands, 126 irreducible k-points) to 7 s (5 bands, 72 irreducible k-points) on 4 vCPUs (AMD EPYC), summing to 19 s.", "Together these used 17 vCPU-minutes."]}}